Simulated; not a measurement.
{"formula": "ThIr2Ge2", "space_group": "P4/nmm", "property": "electric field gradients and quadrupole couplings", "method": {"name": "r²SCAN", "program": "dft", "known_error": "In our tests on 74 crystals, 83 quadrupole couplings of various elements lay typically 10% from the measured ones, and within 25% four times in five, though small ones can be far off."}, "notes": ["Spin–orbit coupling is left out, which can move the gradients at and beside Th and Ir. In our tests it moved some heavy elements' by next to nothing, and Bi's in Bi₂Se₃ by over half."], "caution": "Some of these results are doubtful; see the notes after them.", "structure": {"origin_choice": 2, "cell": {"a": 4.26, "c": 10.115}, "sites": [["Th", "2c", 0.25, 0.25, 0.2542], ["Ir", "2a", 0.75, 0.25, 0], ["Ir", "2c", 0.25, 0.25, 0.6273], ["Ge", "2b", 0.75, 0.25, 0.5], ["Ge", "2c", 0.25, 0.25, 0.8682]], "relaxed_in": "r²SCAN", "starting_structure": "a calculated one from the Materials Project"}, "values": {"sites": null}, "ground_state": {"method": "r²SCAN", "program": "dft", "energy_above_hull_meV_per_atom": 0, "magnetic_order": "none"}, "notes_on_the_results": {"notes": ["The gradients are for atoms at rest. Vzz is the tensor's principal value of largest size, in 10²¹ V/m², and η its asymmetry. C_Q is the size of eQVzz/h, for ¹⁹¹Ir, which has spin 3/2 and Q = +816 mb (Stone, IAEA, INDC(NDS)-0833, 2021). A site's number counts its element's sites in the structure's order. None is given as a value, since a gradient at Ir didn't settle.", "At Ir1, Vzz = −5.94 along c and η = 0, so ¹⁹¹Ir has C_Q = 117 MHz and its NQR line at 58.6 MHz.", "The gradient at Ir2 didn't settle, since its Vzz of about +0.13 changes by 0.33 on a coarser mesh of k-points.", "By Löwdin's projections, Ir1's d orbitals hold 8.04 electrons, and dxy + dx²−y² − (dxz + dyz)/2 − dz² is −0.17, with z along the axis of Vzz. These counts move charge from anions to cations, so they compare only between sites with like neighbours, and to about 0.03 electron. A positive imbalance makes Vzz more positive, but uneven p orbitals, which aren't counted, often outweigh it.", "Vzz at other sites: Th +11.6, Ge1 −5.47, Ge2 −4.20.", "At another element's site that isn't called unsure, a coarser mesh of k-points may change the gradient by up to a quarter, or by 0.04 × 10²¹ V/m² where it is small."]}, "run_times": {"this_property": ["r²SCAN single point with electric field gradients (10 atoms, 2,250 k-points, 800 eV cutoff): 67 s on 16 vCPUs (AMD EPYC).", "r²SCAN single point with electric field gradients (10 atoms, 1,024 k-points, 800 eV cutoff): 2.4 min on 4 vCPUs (AMD EPYC).", "r²SCAN single point (10 atoms, 486 k-points): 25 s on 4 vCPUs (AMD EPYC).", "Together these used 29 vCPU-minutes."]}}